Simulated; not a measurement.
{"formula": "K2S3O6", "space_group": "Pnma", "property": "band gap", "method": {"name": "HSE06, without phonons or spin–orbit coupling, but for the values that name the coupling", "program": "dft", "known_error": "In our tests on crystals other than halides to which it gave 4 to 6 eV, HSE06 missed 14 measured band gaps by 0.4 eV on average, nearly always too narrow, and 28 edges of absorption by as much, either way."}, "structure": {"cell": {"a": 9.818, "b": 5.726, "c": 13.676}, "sites": [["K", "4c", 0.1316, 0.25, 0.0907], ["K", "4c", 0.1769, 0.25, 0.7608], ["S", "4c", 0.031, 0.25, 0.3219], ["S", "4c", 0.0926, 0.25, 0.4703], ["S", "4c", 0.305, 0.25, 0.4699], ["O", "4c", 0.3255, 0.25, 0.576], ["O", "4c", 0.3836, 0.25, 0.1648], ["O", "8d", 0.0826, 0.0376, 0.2764], ["O", "8d", 0.1448, 0.5381, 0.9228]], "relaxed_in": "r²SCAN", "starting_structure": "a calculated one from the Materials Project"}, "values": {"band_gap_eV": 5.07, "gap_type": "direct", "valence_top_at": "Γ", "conduction_bottom_at": "Γ", "least_direct_gap_eV": 5.07, "band_gap_with_spin_orbit_eV": 5.07}, "ground_state": {"method": "r²SCAN", "program": "dft", "energy_above_hull_meV_per_atom": 41, "band_gap_eV": 4.04, "magnetic_order": "none"}, "notes_on_the_results": {"notes": ["Spin–orbit coupling doesn't change the gap in r²SCAN on this structure, and so is taken not to change HSE06's."]}, "run_times": {"this_property": ["HSE06 single point with band energies (44 atoms, 8 k-points, bands at 4 k-points): 43 s on 32 vCPUs (Intel Xeon).", "r²SCAN+SOC single point with band energies (44 atoms, 16 k-points, with a search for the band edges over many further k-points): 99 s on 16 vCPUs (Intel Xeon).", "Together these used 49 vCPU-minutes.", "Of these, the runs added for a study of the band edges with spin–orbit coupling (methods run: r²SCAN+SOC) used 26 vCPU-minutes.", "A calculation may also rest on runs that weren't added for it."]}}